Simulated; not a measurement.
{"reaction": "[RuOF₄(HF)] + HF ⇌ [RuF₆(H₂O)]", "what": "Exchange of hydroxide, oxide or water for HF, to give Ru(VI) with 6 × fluoride, at a net charge of 0", "ligand": {"name": "fluoride", "as_a_neutral_molecule": "HF", "SMILES_without_its_movable_protons,_and_with_its_donors_numbered": "[F-:1]"}, "about": "An equilibrium in water at 25 °C and infinite dilution, of the sort that decides what wet etches, cleans and polishes dissolve and keep in solution. A complex here has one central atom, and is given in its lowest form found, with whatever number of bound waters that has. Ions and ligands are crossed to fill series, so many of these species would really precipitate, polymerise or react further, or form too slowly to be seen, and none of that is considered.", "series": ["Exchange of hydroxide, oxide or water for HF, to give M(VI) with 6 × fluoride, at a net charge of 0", "Exchange of hydroxide, oxide or water for L, with a charge of 0, to give Ru(VI) with 6 × L, at a net charge of 0", "Exchange of hydroxide, oxide or water for HF, to give Ru(VI) with n × fluoride, at a net charge of 0", "Exchange of hydroxide, oxide or water for HF, to give Ru(VI) with 6 × fluoride, at a net charge of q"], "method": {"solvent": "There are two models of the water, both inside a continuum. The fuller one gives each solute 12 explicit outer waters, beyond any that are bound to its centre. The other has no outer waters. The continuum has no hydrogen bonds, and hydrates small or highly charged ions too weakly, so without outer waters a reaction that neutralises charge is often too favourable by many powers of ten.", "structures": "The learned potential OrbMol-v2, with a cheap continuum and corrections from DFT, searched the number of bound waters, the donors, the protons' places, the shape and the conformation. The lowest forms were then relaxed in B3LYP-D4 by PySCF, in C-PCM water with SMD's radii, with def2-SVP on H to F, def2-TZVP on heavier atoms (less the main groups' f functions), and diffuse functions on N, chalcogens and halogens. They were ranked by their free energy in ωB97M-V, the main method, less 8 kJ/mol for each bound water, which is our estimate of its gain from outer waters. The lowest was given outer waters, as were any close second and any likely form with one or two more bound waters, which may last only among outer ones. The lowest of those was then taken, by that method and the potential's vibrations, or by DFT's own where those were in doubt. It's used in every method. The model with no outer waters uses the form from which that cluster was begun, which needn't be its own lowest. Except under its clusters, a species is described below as it is with no outer waters.", "outer_waters": "The learned potential searched about 250 arrangements of the outer waters on that form, and B3LYP-D4 relaxed the whole of the likeliest cluster in which the solute keeps its protons and ligands. Its vibrations are from one-sided differences of DFT's forces, less the potential's estimate of their anharmonic error. A solute X has the chemical potential of X(H₂O)₁₂, less that of (H₂O)₁₂ at a twelfth of the liquid's concentration. One minimum so stands for the liquid's many arrangements. Bound waters may come off as it relaxes, which leaves more than 12 outer ones, and those further ones are subtracted at water's own chemical potential. The solute's conformation isn't searched again among the waters, so it may keep an inner hydrogen bond that they would really open. A free ligand, or an ion with only water's ligands, usually has the mean of two or three independent searches. Any CCSD(T) value with outer waters is ωB97M-V's, plus what CCSD(T) changes in the reaction without them, in which each proton is for this counted as H₃O⁺ less H₂O. There is none if a species has another form among the waters.", "free_energies": "All methods share the terms for nuclear motion: a rigid rotor with B3LYP-D4's unscaled harmonic vibrations, from differences of its forces, with Grimme's free-rotor entropy for modes under about 100 cm⁻¹. Small imaginary wavenumbers, which waters' nearly free turns often give, count as real. The terms include the spin's multiplicity and the symmetry number, which for a complex and its clusters is that of its donors on the nearest ideal polyhedron, halved if it's chiral and its ligand isn't. A linear complex has the whole molecule's, if that is larger. Other forms, conformers and orbital degeneracy aren't counted. Solutes are at 1 mol/L, and water is the pure liquid.", "stand_ins": "So it searched again, with a closed-shell element standing in for the centre, for the outer waters of [RuOF₄(HF)], and for the outer waters of [RuF₆(H₂O)]. DFT relaxed both results with the real element, and the second was taken if it was clearly lower or a new form.", "energies": "Final energies are single points by PySCF, in the def2-TZVPD basis with density fitting, in SMD's continuum of water at 25 °C, with SMD18's radii for Br and I and at least 2 Å for each metal. Elements past Kr have def2's scalar-relativistic core potentials, and there is no other relativity, no spin–orbit coupling and no counterpoise correction. The second continuum is C-PCM, with 1.2 times the van der Waals radii (1.32 Å for H, and at least 2.4 Å for metals) and no surface tensions. The values in a vacuum are on the same structures. There most ions with two or more negative charges don't bind their last electrons, which only the basis holds in. Open shells are unrestricted. Several fillings of the centre's open shell were tried where its levels lie close. ", "water": "With outer waters, a water molecule's chemical potential is the step from (H₂O)₁₂ to (H₂O)₁₃, by the means of about 16 searches of each. Without them, it's that of one molecule in the continuum, at 55.34 mol/L.", "properties": "Charges, spins and Wiberg's bond orders are of ωB97M-V's orbitals in SMD, in intrinsic atomic orbitals that are built on the free atoms' Hartree–Fock orbitals. The frontier levels are that calculation's too, where the lowest empty one is often a diffuse state, and the dipole is about the centre of mass.", "tests": "Of 464 species that were searched again with twice the starts, 13 came out over 14 kJ/mol lower with outer waters, which is 2.5 powers of ten in a constant, and 13 as much higher. The largest fall was 25 kJ/mol. Of 925 searches of outer waters on ions that had several, 1 ended over 25 kJ/mol above their middle one, or the lower of two. Such a stray is left out, but wouldn't be noticed in a complex with a ligand, which nearly always has only one. In 189 reactions with no outer waters, ωB97M-V/def2-QZVPPD was 2.9 kJ/mol from the main method on average (4.2% of their free energies' mean size). In 189 reactions with no outer waters, ωB97M-V by Psi4 was 0.9 kJ/mol from the main method on average (1.3% of their free energies' mean size).", "runs": "The runs below include those on rival forms, whose warnings needn't apply to the forms that are used."}, "no_value_with_outer_waters": "No cluster of [RuOF₄(HF)] lasted in DFT: in 5 attempts, a hydroxide or hydronium ion split off. No cluster of [RuF₆(H₂O)] lasted in DFT: in 5 attempts, a hydroxide or hydronium ion split off.", "results": [{"model": "with no outer waters", "equation": "[RuOF₄(HF)] + HF ⇌ [RuF₆(H₂O)]", "known_error": "We found too few measured constants of this sort to check it. As a rough guide, this is the check of our binding constants. Against 553 binding constants that were measured, or follow from measured constants, ωB97M-V's values with no outer waters were 9.3 powers of ten off on average (185% of their mean size), with a mean error of +9.3.", "log₁₀ K of exchange": {"ωB97M-V": -27.2, "PBE0-D3(BJ)": -26.0, "r²SCAN-D4": -18.8, "LC-ωPBE-D3(BJ)": -28.0}, "agreement": "The 4 methods agree in sign, and span 9.2, or 34% of ωB97M-V's value. They share the structures and the model of the water, whose errors aren't in that spread.", "in_another_continuum": {"ωB97M-V in C-PCM": -27.7}}], "free_energy's_parts_kJ_per_mol": {"ωB97M-V energy in a vacuum": 113.1, "ωB97M-V SMD solvation": -10.6, "B3LYP-D4 nuclear motion, with spin and symmetry": 52.8, "total with no outer waters": 155.3}, "species": [{"species": "[RuOF₄(HF)]", "spin": "triplet", "spins_tried": ["triplet", "singlet"], "ωB97M-V_⟨S²⟩": 2.014, "coordination_number": 6, "shape": "distorted octahedral", "opposite_each_other": ["F and F", "F and F", "HF and O"], "bonds_to_the_centre": [{"donor": "F", "B3LYP-D4_lengths_Å": [1.834, 1.837, 1.884, 1.884], "ωB97M-V_bond_orders": [0.65, 0.64, 0.57, 0.57]}, {"donor": "HF", "B3LYP-D4_lengths_Å": [2.384], "ωB97M-V_bond_orders": [0.09]}, {"donor": "O", "B3LYP-D4_lengths_Å": [1.652], "ωB97M-V_bond_orders": [1.87]}], "ωB97M-V_charges_e": {"Ru": 2.12, "F, on average": -0.49, "HF": 0.07, "O": -0.21}, "ωB97M-V_spin_on_the_centre": 1.34, "most_positive_proton": {"on": "F", "ωB97M-V_charge_e": 0.53, "B3LYP-D4_bond_length_Å": 0.945}, "ωB97M-V_levels_eV": {"highest filled": -12.017, "lowest empty": -3.882}, "ωB97M-V_dipole_D": 2.57, "ωB97M-V_SMD_solvation_energy_kJ_per_mol": -36.1, "B3LYP-D4_zero_point_energy_kJ_per_mol": 60.9, "symmetry_number": 4, "searched": {"relaxations by the learned potential": 352, "constitutions ranked by DFT": 11, "forms that DFT began to relax": 17}}, {"species": "HF", "spin": "singlet", "most_positive_proton": {"on": "F", "ωB97M-V_charge_e": 0.511, "B3LYP-D4_bond_length_Å": 0.936}, "ωB97M-V_most_negative_donor's_charge_e": -0.51, "ωB97M-V_levels_eV": {"highest filled": -14.327, "lowest empty": 2.126}, "ωB97M-V_dipole_D": 2.17, "ωB97M-V_SMD_solvation_energy_kJ_per_mol": -17.9, "B3LYP-D4_zero_point_energy_kJ_per_mol": 23.4, "symmetry_number": 1, "searched": {"relaxations by the learned potential": 88, "constitutions ranked by DFT": 1, "forms that DFT began to relax": 1}, "its_clusters_with_outer_waters": [{"hydrogen_bonds_given_to_the_outer_waters": 1, "hydrogen_bonds_taken_from_them": 2, "ωB97M-V_charge_on_them_e": 0.17, "ωB97M-V_chemical_potential_less_that_with_no_outer_waters_kJ_per_mol": -12.1}, {"hydrogen_bonds_given_to_the_outer_waters": 1, "hydrogen_bonds_taken_from_them": 1, "ωB97M-V_charge_on_them_e": 0.16, "ωB97M-V_chemical_potential_less_that_with_no_outer_waters_kJ_per_mol": -9.1}, {"hydrogen_bonds_given_to_the_outer_waters": 1, "hydrogen_bonds_taken_from_them": 2, "ωB97M-V_charge_on_them_e": 0.17, "ωB97M-V_chemical_potential_less_that_with_no_outer_waters_kJ_per_mol": -8.6}]}, {"species": "[RuF₆(H₂O)]", "spin": "triplet", "spins_tried": ["triplet", "singlet"], "ωB97M-V_⟨S²⟩": 2.021, "coordination_number": 7, "shape": "pentagonal bipyramidal", "opposite_each_other": ["F and F"], "bonds_to_the_centre": [{"donor": "F", "B3LYP-D4_lengths_Å": [1.855, 1.856, 1.881, 1.882, 1.887, 1.887], "ωB97M-V_bond_orders": [0.68, 0.67, 0.66, 0.66, 0.64, 0.64]}, {"donor": "H₂O", "B3LYP-D4_lengths_Å": [2.112], "ωB97M-V_bond_orders": [0.43]}], "ωB97M-V_charges_e": {"Ru": 2.26, "F, on average": -0.44, "H₂O": 0.35}, "ωB97M-V_spin_on_the_centre": 1.51, "most_positive_proton": {"on": "O", "ωB97M-V_charge_e": 0.47, "B3LYP-D4_bond_length_Å": 0.982}, "ωB97M-V_levels_eV": {"highest filled": -13.247, "lowest empty": -4.518}, "ωB97M-V_dipole_D": 8.76, "ωB97M-V_SMD_solvation_energy_kJ_per_mol": -64.6, "B3LYP-D4_zero_point_energy_kJ_per_mol": 104.2, "symmetry_number": 2, "searched": {"relaxations by the learned potential": 352, "constitutions ranked by DFT": 6, "forms that DFT began to relax": 16}, "other_forms": [{"form": "[RuF₆]", "spin": "triplet", "shape": "octahedral", "donors": {"F": 6}, "free_energy_above_it_with_no_outer_waters_kJ_per_mol": {"ωB97M-V": 20.5, "PBE0-D3(BJ)": 5.2, "r²SCAN-D4": 1.6, "LC-ωPBE-D3(BJ)": 5.8}}], "B3LYP-D4_harmonic_wavenumbers_cm⁻¹": "82 90 200 212 218 237 248 288 302 343 349 401 479 502 543 587 606 632 657 749 892 1528 3597 3682", "B3LYP-D4_atoms_Å": "Ru 0.000 0.000 0.000; F 0.581 -0.863 1.574; F -0.569 1.076 1.435; F 1.622 0.898 -0.078; F 0.049 -0.244 -1.871; F -0.883 1.483 -0.752; F -1.585 -0.960 0.065; O 0.958 -1.822 -0.475; H 1.638 -2.060 0.192; H 1.389 -1.788 -1.356"}], "run_times": ["a search by a learned potential (OrbMol-v2, with a cheap continuum), with single points and forces by B3LYP-D4 in C-PCM water in PySCF, 4 runs (10 to 11 atoms): 102 to 274 s each on 8 vCPUs (AMD EPYC, Intel Xeon).", "relaxation of the likeliest forms by B3LYP-D4 in C-PCM water, in PySCF, 5 runs (7 to 11 atoms): 153 to 609 s each on 8 vCPUs (AMD EPYC, Intel Xeon).", "a search by a learned potential (OrbMol-v2, with a cheap continuum), with single points by B3LYP-D4 in C-PCM water in PySCF, 2 runs (2 to 3 atoms): 18 to 21 s each on 8 vCPUs (AMD EPYC).", "relaxation of the likeliest forms by B3LYP-D4 in C-PCM water, in PySCF, 2 runs (2 to 3 atoms): 16 to 17 s each on 4 vCPUs (AMD EPYC).", "vibrations by B3LYP-D4 in C-PCM water, in PySCF, 4 runs (2 to 8 atoms): 5 to 189 s each on 4 vCPUs (AMD EPYC, Intel Xeon).", "def2-TZVPD single points in PySCF, in four functionals in SMD water, and in ωB97M-V also in C-PCM and a vacuum, 8 runs (2 to 10 atoms): 9 to 570 s each on 4 vCPUs (AMD EPYC, Intel Xeon).", "a search of outer waters by a learned potential (OrbMol-v2, with a cheap continuum), 5 runs (38 to 46 atoms): 374 to 1,176 s each on 32 vCPUs (AMD EPYC, Intel Xeon).", "relaxation with outer waters by B3LYP-D4 in C-PCM water, in PySCF, 7 runs (38 to 46 atoms): 313 to 2,259 s each on 16 vCPUs (AMD EPYC, Intel Xeon).", "a search of outer waters by a learned potential (OrbMol-v2, with a cheap continuum), with a closed-shell stand-in for the centre, 2 runs (44 to 46 atoms): 767 to 1,196 s each on 32 vCPUs (AMD EPYC).", "vibrations with outer waters by B3LYP-D4 in C-PCM water, in PySCF, 3 runs (38 atoms): 856 to 901 s each on 32 vCPUs (AMD EPYC).", "def2-TZVPD single points in PySCF, in three functionals in SMD water, 3 runs (38 atoms): 551 to 857 s each on 8 vCPUs (AMD EPYC, Intel Xeon).", "vibrations by B3LYP-D4 in C-PCM water, in PySCF (10 atoms): 104 s on 16 vCPUs (AMD EPYC)."]}